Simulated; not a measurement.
{"formula": "C2H8NNaO6P2", "space_group": "P-1", "property": "band gap", "method": {"name": "HSE06, without phonons or spin–orbit coupling, but for the values that name the coupling", "program": "dft"}, "notes": ["Coordinates of k are in the reciprocal axes of the conventional cell."], "values": {"band_gap_eV": 7.23, "gap_type": "indirect", "valence_top_at": "zone-boundary point k = (0, 0, 0.5)", "conduction_bottom_at": "Γ", "least_direct_gap_eV": 7.26, "least_direct_gap_at": "Γ", "band_gap_with_spin_orbit_eV": 7.23}, "structure": {"cell": {"a": 5.502, "b": 7.965, "c": 8.99, "alpha": 98.56, "beta": 101.96, "gamma": 101.45}, "sites": [["Na", "2i", 0.0506, 0.3711, 0.3499], ["C", "2i", 0.2536, 0.1966, 0.7687], ["C", "2i", 0.3002, 0.2928, 0.9362], ["P", "2i", 0.3483, 0.9878, 0.7675], ["P", "2i", 0.4044, 0.3437, 0.6532], ["O", "2i", 0.1703, 0.8855, 0.8591], ["O", "2i", 0.2413, 0.4721, 0.6332], ["O", "2i", 0.2728, 0.8823, 0.6045], ["O", "2i", 0.3138, 0.5941, 0.2754], ["O", "2i", 0.3485, 0.2223, 0.4852], ["O", "2i", 0.3742, 0.9749, 0.1481], ["N", "2i", 0.028, 0.844, 0.3009], ["H", "2i", 0.0824, 0.8962, 0.4183], ["H", "2i", 0.0983, 0.7314, 0.289], ["H", "2i", 0.1316, 0.9254, 0.2441], ["H", "2i", 0.23, 0.4118, 0.9389], ["H", "2i", 0.2014, 0.2111, 1.0031], ["H", "2i", 0.2473, 0.9162, 0.9757], ["H", "2i", 0.4998, 0.188, 0.4549], ["H", "2i", 0.5033, 0.328, 0.9927]], "relaxed_in": "r²SCAN+rVV10", "starting_structure": "a measured one from the Crystallography Open Database"}, "ground_state": {"method": "r²SCAN+rVV10", "program": "dft", "energy_above_hull_meV_per_atom": 82, "band_gap_eV": 6.08, "magnetic_order": "none"}, "notes_on_the_results": {"notes": ["Spin–orbit coupling doesn't change the gap in r²SCAN on this structure, and so is taken not to change HSE06's."], "on_the_method": {"known_error": "In our tests on 19 crystals other than halides to which it gave over 6 eV, HSE06 missed the measured gap, mostly an edge of absorption, by 0.65 eV on average, and was usually too narrow."}}, "run_times": {"this_property": ["HSE06 single point with band energies (40 atoms, 16 k-points, bands at 4 k-points): 25 s on 16 vCPUs (AMD EPYC).", "r²SCAN single point, 2 runs (40 atoms): 6 s (24 k-points) and 15 s (112 k-points) on 16 vCPUs (AMD EPYC).", "r²SCAN single point with band energies, 2 runs (40 atoms, 24 k-points): 11 s (bands at 15 k-points) and 19 s (bands at 112 k-points) on 16 vCPUs (AMD EPYC).", "r²SCAN+SOC single point with band energies (40 atoms, 24 k-points, with a search for the band edges over many further k-points): 24 s on 16 vCPUs (AMD EPYC).", "Together these used 27 vCPU-minutes.", "Of these, the runs added for a study of the band edges with spin–orbit coupling (methods run: r²SCAN, r²SCAN+SOC) used 20 vCPU-minutes.", "A calculation may also rest on runs that weren't added for it."]}}